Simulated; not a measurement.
{"reaction": "[Ca(H₂O)₈]²⁺ + NH₂OH ⇌ [Ca(NH₂OH)(H₂O)₇]²⁺ + H₂O", "what": "Binding of NH₂OH, to give Ca(II) with 1 × hydroxylamine, at a net charge of +2", "ligand": {"name": "hydroxylamine", "as_a_neutral_molecule": "NH₂OH", "SMILES_without_its_movable_protons,_and_with_its_donors_numbered": "[NH2:1][O-:2]"}, "about": "An equilibrium in water at 25 °C and infinite dilution, of the sort that decides what wet etches, cleans and polishes dissolve and keep in solution. A complex here has one central atom, and is given in its lowest form found, with whatever number of bound waters that has. Ions and ligands are crossed to fill series, so many of these species would really precipitate, polymerise or react further, or form too slowly to be seen, and none of that is considered.", "series": ["Binding of NH₂OH, to give M(II) with 1 × hydroxylamine, at a net charge of +2", "Binding of L, with a charge of 0, to give Ca(II) with 1 × L, at a net charge of +2", "Binding of NH₂OH, to give Ca(II) with n × hydroxylamine, at a net charge of +2"], "method": {"solvent": "There are two models of the water, both inside a continuum. The fuller one gives each solute 12 explicit outer waters, beyond any that are bound to its centre. The other has no outer waters. The continuum has no hydrogen bonds, and hydrates small or highly charged ions too weakly, so without outer waters a reaction that neutralises charge is often too favourable by many powers of ten.", "structures": "The learned potential OrbMol-v2, with a cheap continuum and corrections from DFT, searched the number of bound waters, the donors, the protons' places, the shape and the conformation. The lowest forms were then relaxed in B3LYP-D4 by PySCF, in C-PCM water with SMD's radii, with def2-SVP on H to F, def2-TZVP on heavier atoms (less the main groups' f functions), and diffuse functions on N, chalcogens and halogens. They were ranked by their free energy in ωB97M-V, the main method, less 8 kJ/mol for each bound water, which is our estimate of its gain from outer waters. The lowest was given outer waters, as were any close second and any likely form with one or two more bound waters, which may last only among outer ones. The lowest of those was then taken, by that method and the potential's vibrations, or by DFT's own where those were in doubt. It's used in every method. The model with no outer waters uses the form from which that cluster was begun, which needn't be its own lowest. Except under its clusters, a species is described below as it is with no outer waters.", "outer_waters": "The learned potential searched about 250 arrangements of the outer waters on that form, and B3LYP-D4 relaxed the whole of the likeliest cluster in which the solute keeps its protons and ligands. Its vibrations are from one-sided differences of DFT's forces, less the potential's estimate of their anharmonic error. A solute X has the chemical potential of X(H₂O)₁₂, less that of (H₂O)₁₂ at a twelfth of the liquid's concentration. One minimum so stands for the liquid's many arrangements. Bound waters may come off as it relaxes, which leaves more than 12 outer ones, and those further ones are subtracted at water's own chemical potential. The solute's conformation isn't searched again among the waters, so it may keep an inner hydrogen bond that they would really open. A free ligand, or an ion with only water's ligands, usually has the mean of two or three independent searches. Any CCSD(T) value with outer waters is ωB97M-V's, plus what CCSD(T) changes in the reaction without them, in which each proton is for this counted as H₃O⁺ less H₂O. There is none if a species has another form among the waters.", "free_energies": "All methods share the terms for nuclear motion: a rigid rotor with B3LYP-D4's unscaled harmonic vibrations, from differences of its forces, with Grimme's free-rotor entropy for modes under about 100 cm⁻¹. Small imaginary wavenumbers, which waters' nearly free turns often give, count as real. The terms include the spin's multiplicity and the symmetry number, which for a complex and its clusters is that of its donors on the nearest ideal polyhedron, halved if it's chiral and its ligand isn't. A linear complex has the whole molecule's, if that is larger. Other forms, conformers and orbital degeneracy aren't counted. Solutes are at 1 mol/L, and water is the pure liquid.", "energies": "Final energies are single points by PySCF, in the def2-TZVPD basis with density fitting, in SMD's continuum of water at 25 °C, with SMD18's radii for Br and I and at least 2 Å for each metal. Elements past Kr have def2's scalar-relativistic core potentials, and there is no other relativity, no spin–orbit coupling and no counterpoise correction. The second continuum is C-PCM, with 1.2 times the van der Waals radii (1.32 Å for H, and at least 2.4 Å for metals) and no surface tensions. The values in a vacuum are on the same structures. There most ions with two or more negative charges don't bind their last electrons, which only the basis holds in.", "water": "With outer waters, a water molecule's chemical potential is the step from (H₂O)₁₂ to (H₂O)₁₃, by the means of about 16 searches of each. Without them, it's that of one molecule in the continuum, at 55.34 mol/L.", "properties": "Charges, spins and Wiberg's bond orders are of ωB97M-V's orbitals in SMD, in intrinsic atomic orbitals that are built on the free atoms' Hartree–Fock orbitals. The frontier levels are that calculation's too, where the lowest empty one is often a diffuse state, and the dipole is about the centre of mass.", "tests": "Of 464 species that were searched again with twice the starts, 13 came out over 14 kJ/mol lower with outer waters, which is 2.5 powers of ten in a constant, and 13 as much higher. The largest fall was 25 kJ/mol. Of 925 searches of outer waters on ions that had several, 1 ended over 25 kJ/mol above their middle one, or the lower of two. Such a stray is left out, but wouldn't be noticed in a complex with a ligand, which nearly always has only one. In 189 reactions with no outer waters, ωB97M-V/def2-QZVPPD was 2.9 kJ/mol from the main method on average (4.2% of their free energies' mean size). In 189 reactions with no outer waters, ωB97M-V by Psi4 was 0.9 kJ/mol from the main method on average (1.3% of their free energies' mean size).", "runs": "The runs below include those on rival forms, whose warnings needn't apply to the forms that are used."}, "results": [{"model": "with 12 outer waters", "equation": "[Ca(H₂O)₈]²⁺ + NH₂OH ⇌ [Ca(NH₂OH)(H₂O)₇]²⁺ + H₂O", "known_error": "Against 553 binding constants that were measured, or follow from measured constants, ωB97M-V's values with 12 outer waters were 2.5 powers of ten off on average (50% of their mean size), with a mean error of +1.8. The other methods' average misses were: PBE0-D3(BJ) 3.3, r²SCAN-D4 2.9, CCSD(T) 2.5 (on 131). Between like-charged cases that differ only in the ion or the ligand, the 2741 changes were off by 67% of their measured mean size, and 92% of the 1754 of a power of ten or more had the right sign. Within one oxidation state, the 2708 changes were off by 67% of their measured mean size, and 92% of the 1736 of a power of ten or more had the right sign. The check of ωB97M-V, whose marks were 2 powers of ten, 50% and 85%, was missed. For the 270 with a ligand that we class, like this one, as binding by one donor, the mean error was +0.3, with a standard deviation of 1.9. For the 78 with this case's charges, the mean error was +2.4, with a standard deviation of 1.8. For the 14 with this ion, the mean error was +2.7, with a standard deviation of 3.2. Too few have this ligand to give an error for those.", "scatter": "Independent searches of one solute's outer waters scatter by about 6 kJ/mol, which here is a standard deviation of about 1.4 in the value.", "log₁₀ K of binding": {"ωB97M-V": 1.4, "PBE0-D3(BJ)": 2.5, "r²SCAN-D4": 2.8}, "agreement": "The 3 methods agree in sign, and span 1.4, or 100% of ωB97M-V's value. They share the structures and the model of the water, whose errors aren't in that spread."}, {"model": "with no outer waters", "equation": "[Ca(H₂O)₉]²⁺ + NH₂OH ⇌ [Ca(NH₂OH)(H₂O)₇]²⁺ + 2 H₂O", "known_error": "Against 553 binding constants that were measured, or follow from measured constants, ωB97M-V's values with no outer waters were 9.3 powers of ten off on average (185% of their mean size), with a mean error of +9.3. The other methods' average misses were: PBE0-D3(BJ) 10.0, r²SCAN-D4 10.1, LC-ωPBE-D3(BJ) 10.4, CCSD(T) 9.1 (on 188). Between like-charged cases that differ only in the ion or the ligand, the 2741 changes were off by 121% of their measured mean size, and 93% of the 1754 of a power of ten or more had the right sign. Within one oxidation state, the 2708 changes were off by 120% of their measured mean size, and 93% of the 1736 of a power of ten or more had the right sign. The check of ωB97M-V, whose marks were 2 powers of ten, 50% and 85%, was missed. For the 270 with a ligand that we class, like this one, as binding by one donor, the mean error was +6.9, with a standard deviation of 5.1. For the 78 with this case's charges, the mean error was +4.3, with a standard deviation of 3.5. For the 14 with this ion, the mean error was +9.7, with a standard deviation of 5.2. Too few have this ligand to give an error for those.", "log₁₀ K of binding": {"ωB97M-V": 0.5, "PBE0-D3(BJ)": 2.2, "r²SCAN-D4": 1.5, "LC-ωPBE-D3(BJ)": 2.1}, "agreement": "The 4 methods agree in sign, and span 1.7. They share the structures and the model of the water, whose errors aren't in that spread.", "in_another_continuum": {"ωB97M-V in C-PCM": -1.6}}], "free_energy's_parts_kJ_per_mol": {"ωB97M-V energy in a vacuum": 46.0, "ωB97M-V SMD solvation": -42.7, "B3LYP-D4 nuclear motion, with spin and symmetry": -6.3, "total with no outer waters": -2.9, "ωB97M-V change to the model with outer waters": -5.3, "total with 12 outer waters": -8.2}, "species": [{"species": "[Ca(H₂O)₉]²⁺", "spin": "singlet", "coordination_number": 9, "shape": "tricapped trigonal prismatic", "bonds_to_the_centre": [{"donor": "H₂O", "B3LYP-D4_lengths_Å": [2.472, 2.479, 2.487, 2.487, 2.497, 2.512, 2.567, 2.656, 2.677], "ωB97M-V_bond_orders": [0.06, 0.06, 0.05, 0.06, 0.05, 0.05, 0.04, 0.04, 0.04]}], "ωB97M-V_charges_e": {"Ca": 1.75, "H₂O, on average": 0.03}, "most_positive_proton": {"on": "O", "ωB97M-V_charge_e": 0.421, "B3LYP-D4_bond_length_Å": 0.97}, "ωB97M-V_levels_eV": {"highest filled": -11.918, "lowest empty": 0.294}, "ωB97M-V_dipole_D": 3.21, "ωB97M-V_SMD_solvation_energy_kJ_per_mol": -825.2, "B3LYP-D4_zero_point_energy_kJ_per_mol": 558.8, "symmetry_number": 6, "searched": {"relaxations by the learned potential": 264, "constitutions ranked by DFT": 12, "forms that DFT began to relax": 6}, "other_forms": [{"form": "[Ca(H₂O)₈]²⁺", "spin": "singlet", "shape": "square antiprismatic", "donors": {"H₂O": 8}, "free_energy_above_it_with_no_outer_waters_kJ_per_mol": {"ωB97M-V": -18.5, "PBE0-D3(BJ)": -20.8, "r²SCAN-D4": -16.7, "LC-ωPBE-D3(BJ)": -23.5}}, {"form": "[Ca(H₂O)₇]²⁺", "spin": "singlet", "shape": "pentagonal bipyramidal", "donors": {"H₂O": 7}, "free_energy_above_it_with_no_outer_waters_kJ_per_mol": {"ωB97M-V": -15.8, "PBE0-D3(BJ)": -21.1, "r²SCAN-D4": -13.0, "LC-ωPBE-D3(BJ)": -25.9}}], "forms_compared_with_outer_waters": {"about": "Each is from its own search, and as DFT left it. Their free energies are by ωB97M-V and the learned potential's vibrations, and are unsure by about 10 kJ/mol. ", "forms": [{"form": "[Ca(H₂O)₈]²⁺", "spin": "singlet", "shape": "dodecahedral", "donors": {"H₂O": 8}, "free_energy_kJ_per_mol": 0}, {"form": "[Ca(H₂O)₈]²⁺", "spin": "singlet", "shape": "square antiprismatic", "donors": {"H₂O": 8}}]}, "its_clusters_with_outer_waters": [{"its_form_in_this_cluster": {"form": "[Ca(H₂O)₈]²⁺", "spin": "singlet", "shape": "dodecahedral", "donors": {"H₂O": 8}}, "hydrogen_bonds_given_to_the_outer_waters": 13, "hydrogen_bonds_taken_from_them": 6, "ωB97M-V_charge_on_them_e": 0.41, "B3LYP-D4_bonds_to_the_centre_Å": {"H₂O": [2.457, 2.47, 2.472, 2.488, 2.489, 2.501, 2.555, 2.726]}, "ωB97M-V_chemical_potential_less_that_with_no_outer_waters_kJ_per_mol": 3.6}, {"its_form_in_this_cluster": {"form": "[Ca(H₂O)₈]²⁺", "spin": "singlet", "shape": "square antiprismatic", "donors": {"H₂O": 8}}, "hydrogen_bonds_given_to_the_outer_waters": 13, "hydrogen_bonds_taken_from_them": 5, "ωB97M-V_charge_on_them_e": 0.48, "B3LYP-D4_bonds_to_the_centre_Å": {"H₂O": [2.448, 2.454, 2.456, 2.528, 2.542, 2.543, 2.567, 2.571]}, "ωB97M-V_chemical_potential_less_that_with_no_outer_waters_kJ_per_mol": 7.1}]}, {"species": "NH₂OH", "spin": "singlet", "the_ligands'_movable_protons_are_on": {"O on N": 1}, "most_positive_proton": {"on": "O", "ωB97M-V_charge_e": 0.421, "B3LYP-D4_bond_length_Å": 0.969}, "ωB97M-V_most_negative_donor's_charge_e": -0.55, "ωB97M-V_levels_eV": {"highest filled": -10.035, "lowest empty": 1.509}, "ωB97M-V_dipole_D": 0.78, "ωB97M-V_SMD_solvation_energy_kJ_per_mol": -21.9, "B3LYP-D4_zero_point_energy_kJ_per_mol": 104.1, "symmetry_number": 1, "searched": {"relaxations by the learned potential": 132, "constitutions ranked by DFT": 2, "forms that DFT began to relax": 3}, "its_clusters_with_outer_waters": [{"hydrogen_bonds_given_to_the_outer_waters": 2, "hydrogen_bonds_taken_from_them": 2, "ωB97M-V_charge_on_them_e": -0.06, "ωB97M-V_chemical_potential_less_that_with_no_outer_waters_kJ_per_mol": 6.5}, {"hydrogen_bonds_given_to_the_outer_waters": 2, "hydrogen_bonds_taken_from_them": 2, "ωB97M-V_charge_on_them_e": -0.05, "ωB97M-V_chemical_potential_less_that_with_no_outer_waters_kJ_per_mol": 9.8}, {"hydrogen_bonds_given_to_the_outer_waters": 1, "hydrogen_bonds_taken_from_them": 2, "ωB97M-V_charge_on_them_e": -0.06, "ωB97M-V_chemical_potential_less_that_with_no_outer_waters_kJ_per_mol": 15.2}]}, {"species": "[Ca(NH₂OH)(H₂O)₇]²⁺", "spin": "singlet", "coordination_number": 8, "shape": "square antiprismatic", "bonds_to_the_centre": [{"donor": "O on N of NH₂OH", "B3LYP-D4_lengths_Å": [2.425], "ωB97M-V_bond_orders": [0.06]}, {"donor": "H₂O", "B3LYP-D4_lengths_Å": [2.442, 2.449, 2.468, 2.469, 2.479, 2.503, 2.587], "ωB97M-V_bond_orders": [0.06, 0.06, 0.06, 0.05, 0.05, 0.05, 0.04]}], "ωB97M-V_charges_e": {"Ca": 1.76, "NH₂OH": 0.08, "H₂O, on average": 0.02}, "the_ligands'_movable_protons_are_on": {"amine N": 1}, "most_positive_proton": {"on": "O", "ωB97M-V_charge_e": 0.426, "B3LYP-D4_bond_length_Å": 0.97}, "ωB97M-V_levels_eV": {"highest filled": -10.281, "lowest empty": 0.331}, "ωB97M-V_dipole_D": 5.2, "ωB97M-V_SMD_solvation_energy_kJ_per_mol": -828.2, "B3LYP-D4_zero_point_energy_kJ_per_mol": 549.6, "symmetry_number": 1, "searched": {"relaxations by the learned potential": 528, "constitutions ranked by DFT": 72, "forms that DFT began to relax": 15}, "other_forms": [{"form": "[Ca(NH₂OH)(H₂O)₈]²⁺", "spin": "singlet", "shape": "tricapped trigonal prismatic", "donors": {"amine N of NH₂OH": 1, "H₂O": 8}, "the_ligands'_movable_protons_are_on": {"O on N": 1}, "free_energy_above_it_with_no_outer_waters_kJ_per_mol": {"ωB97M-V": 10.6, "PBE0-D3(BJ)": 18.7, "r²SCAN-D4": 16.0, "LC-ωPBE-D3(BJ)": 19.2}}, {"form": "[Ca(NH₂OH)(H₂O)₆]²⁺", "spin": "singlet", "shape": "capped trigonal prismatic", "donors": {"O on N of NH₂OH": 1, "H₂O": 6}, "the_ligands'_movable_protons_are_on": {"amine N": 1}, "free_energy_above_it_with_no_outer_waters_kJ_per_mol": {"ωB97M-V": -3.7, "PBE0-D3(BJ)": -5.6, "r²SCAN-D4": -0.5, "LC-ωPBE-D3(BJ)": -7.9}}], "B3LYP-D4_harmonic_wavenumbers_cm⁻¹": "61i 26 37 60 69 79 88 98 102 106 112 114 123 126 132 139 144 148 151 157 167 177 195 199 207 214 222 230 234 238 259 261 270 284 294 317 337 366 367 378 392 395 418 459 773 1050 1194 1203 1522 1565 1570 1574 1574 1576 1576 1577 1581 1609 3268 3368 3397 3444 3763 3768 3768 3769 3771 3773 3820 3840 3845 3845 3847 3848 3853", "B3LYP-D4_atoms_Å": "Ca 0.000 0.000 0.000; N -0.888 -2.346 2.110; O -0.411 -2.248 0.812; H -1.913 -2.226 2.146; H -0.668 -3.262 2.528; O -0.034 2.433 0.474; O -0.004 -1.525 -1.942; O 1.805 1.031 -1.282; O 0.570 0.089 2.435; O 2.092 -1.445 0.475; O -2.145 0.279 1.189; O -1.540 0.904 -1.675; H 0.516 -1.306 -2.731; H -1.727 1.853 -1.741; H -0.586 2.759 1.201; H 1.492 -0.059 2.698; H 2.442 0.482 -1.764; H -2.866 0.755 0.750; H 2.559 -1.839 -0.277; H 1.360 -2.074 0.694; H -2.180 0.565 2.115; H -0.467 -1.605 2.703; H 0.166 -2.466 -1.781; H -1.567 0.572 -2.585; H 0.799 2.923 0.552; H 0.265 0.831 2.980; H 1.649 1.799 -1.853", "forms_compared_with_outer_waters": {"about": "Each is from its own search, and as DFT left it. Their free energies are by ωB97M-V and the learned potential's vibrations, and are unsure by about 10 kJ/mol. ", "forms": [{"form": "[Ca(NH₂OH)(H₂O)₇]²⁺", "spin": "singlet", "shape": "square antiprismatic", "donors": {"O on N of NH₂OH": 1, "H₂O": 7}, "the_ligands'_movable_protons_are_on": {"amine N": 1}, "free_energy_kJ_per_mol": 0}, {"form": "[Ca(NH₂OH)(H₂O)₇]²⁺", "spin": "singlet", "shape": "square antiprismatic", "donors": {"amine N of NH₂OH": 1, "H₂O": 7}, "the_ligands'_movable_protons_are_on": {"O on N": 1}, "free_energy_kJ_per_mol": 27}]}, "its_clusters_with_outer_waters": [{"hydrogen_bonds_given_to_the_outer_waters": 13, "hydrogen_bonds_taken_from_them": 7, "ωB97M-V_charge_on_them_e": 0.26, "B3LYP-D4_bonds_to_the_centre_Å": {"O on N of NH₂OH": [2.418], "H₂O": [2.463, 2.502, 2.51, 2.521, 2.541, 2.555, 2.612]}, "ωB97M-V_chemical_potential_less_that_with_no_outer_waters_kJ_per_mol": -7.5}], "the_first_cluster's_B3LYP-D4_atoms_Å": "Ca 0.000 0.000 0.000; N -1.349 -2.299 1.915; O -0.704 -2.209 0.686; H -2.372 -2.150 1.790; H -1.204 -3.224 2.346; O -0.146 2.428 0.738; O 0.377 -1.438 -2.078; O 1.482 1.442 -1.338; O 0.380 -0.100 2.480; O 2.312 -0.970 0.262; O -2.289 0.524 1.144; O -1.738 0.546 -1.715; H 1.318 -1.701 -2.181; H -2.076 1.455 -1.549; H -0.288 2.539 1.708; H 1.332 -0.200 2.706; H 2.067 1.077 -2.029; H -2.628 1.330 0.726; H 2.769 -1.046 -0.605; H 2.184 -1.912 0.536; H -2.984 -0.162 0.982; H -0.958 -1.576 2.550; H -0.153 -2.267 -2.048; H -1.354 0.580 -2.613; H 0.666 2.917 0.536; H 0.108 0.728 2.932; H 0.979 2.133 -1.830; O -0.004 3.084 -3.033; H -0.169 2.261 -3.533; H -0.808 3.217 -2.488; O -2.857 1.070 3.807; H -3.698 1.551 3.836; H -2.729 0.831 2.858; O -2.052 3.185 -1.078; H -1.443 3.073 -0.309; H -2.755 3.788 -0.797; O -0.100 0.332 -4.070; H 0.070 -0.431 -3.456; H -0.505 -0.047 -4.864; O 2.671 0.665 -3.842; H 3.158 1.256 -4.435; H 1.742 0.644 -4.163; O 3.141 -1.524 -2.317; H 3.774 -2.191 -2.621; H 3.156 -0.792 -2.978; O -0.513 2.363 3.446; H -0.132 2.894 4.160; H -1.404 2.058 3.751; O -3.902 -1.622 0.834; H -3.880 -1.691 -0.160; H -4.835 -1.605 1.095; O -3.490 -1.638 -1.822; H -2.838 -2.373 -1.848; H -2.931 -0.827 -1.825; O -1.410 -3.447 -1.517; H -1.227 -3.138 -0.583; H -1.301 -4.409 -1.523; O 3.152 -0.128 2.714; H 3.607 -0.860 3.158; H 3.072 -0.409 1.772; O 1.604 -3.538 0.858; H 0.695 -3.128 0.818; H 1.726 -3.804 1.781"}], "run_times": ["a search by a learned potential (OrbMol-v2, with a cheap continuum), with single points by B3LYP-D4 in C-PCM water in PySCF, 4 runs (3 to 30 atoms): 18 to 676 s each on 8 vCPUs (AMD EPYC).", "relaxation of the likeliest forms by B3LYP-D4 in C-PCM water, in PySCF, 5 runs (22 to 30 atoms): 222 to 1,302 s each on 8 vCPUs (AMD EPYC, Intel Xeon).", "a search by a learned potential (OrbMol-v2, with a cheap continuum), with single points and forces by B3LYP-D4 in C-PCM water in PySCF, 3 runs (28 to 30 atoms): 265 to 1,000 s each on 8 vCPUs (AMD EPYC, Intel Xeon).", "relaxation of the likeliest forms by B3LYP-D4 in C-PCM water, in PySCF, 2 runs (3 to 5 atoms): 17 to 33 s each on 4 vCPUs (AMD EPYC).", "vibrations by B3LYP-D4 in C-PCM water, in PySCF, 2 runs (3 to 5 atoms): 5 to 11 s each on 4 vCPUs (AMD EPYC).", "def2-TZVPD single points in PySCF, in four functionals in SMD water, and in ωB97M-V also in C-PCM and a vacuum, 13 runs (3 to 30 atoms): 11 to 1,321 s each on 4 vCPUs (AMD EPYC, Intel Xeon).", "vibrations by B3LYP-D4 in C-PCM water, in PySCF, 7 runs (22 to 30 atoms): 368 to 1,172 s each on 16 vCPUs (AMD EPYC, Intel Xeon).", "a search of outer waters by a learned potential (OrbMol-v2, with a cheap continuum), 9 runs (41 to 66 atoms): 557 to 1,670 s each on 32 vCPUs (AMD EPYC, Intel Xeon).", "relaxation with outer waters by B3LYP-D4 in C-PCM water, in PySCF, 8 runs (41 to 64 atoms): 406 to 1,506 s each on 16 vCPUs (AMD EPYC, Intel Xeon).", "def2-TZVPD single points in PySCF, in three functionals in SMD water, 6 runs (61 to 66 atoms): 722 to 1,166 s each on 32 vCPUs (AMD EPYC).", "vibrations with outer waters by B3LYP-D4 in C-PCM water, in PySCF, 12 runs (41 to 64 atoms): 809 to 3,327 s each on 32 vCPUs (AMD EPYC, Intel Xeon).", "def2-TZVPD single points in PySCF, in three functionals in SMD water, 3 runs (41 atoms): 702 to 901 s each on 8 vCPUs (AMD EPYC, Intel Xeon).", "relaxation with outer waters by B3LYP-D4 in C-PCM water, in PySCF (66 atoms): 1,659 s on 32 vCPUs (AMD EPYC)."]}